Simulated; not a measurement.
{"formula": "Hg4I", "space_group": "C2/m", "property": "optical response and colour of a metal", "method": {"name": "r²SCAN+rVV10", "program": "dft", "known_error": "In our tests on 21 metals, its reflectance near 633 nm missed the measured one by 4 percentage points in the median, but by 19 to 28 in copper, TiN and AuAl₂, and in an earlier test by 38 in VN."}, "notes": ["The spectrum is that of independent particles, without local fields or spin–orbit coupling. The free electrons' damping isn't calculated, but taken as 0.1 eV. The transitions between bands are smeared by 0.1 eV, and their lifetimes, which would smooth peaks and dips, are left out.", "A reflectance is a flat surface's at normal incidence, and the colour is that of its mirror reflection in daylight. They and ε are means over polarisations. The film is free-standing and has that mean ε, and the sunlight is AM1.5G. The sphere is far smaller than the wavelength, and a value for a range is a mean over photon energy.", "The lowest plasmon is taken as the first energy at which ε₁ rises through zero with an ε₂ under 2, or under 5 if that zero is sharp. The strongest peak of energy loss can lie far higher."], "values": {"unscreened_plasma_energy_of_free_electrons_eV": 3.37, "least_unscreened_plasma_energy_over_polarisations_eV": 2.53, "polarisation_of_plasmon_and_onset": "in the direction in which the crystal conducts best", "lowest_plasmon_eV": 7.25, "interband_onset_eV": null, "reflectance_percent": {"450 nm": 47, "550 nm": 41, "633 nm": 40, "650 nm": 39}, "permittivity_at_633_nm": {"ε1": 9.9, "ε2": 11}, "interband_ε2": {"0.5 eV": 16, "0.75 eV": 14, "1 eV": 10, "1.25 eV": 9.4, "1.5 eV": 10, "2 eV": 12, "3 eV": 18, "5 eV": 4.5}, "colour_CIELAB": {"L*": 71, "a*": 0, "b*": -6, "C*": 6}, "sunlight_absorbed_by_an_opaque_piece_percent": 56, "daylight_through_a_10_nm_film_percent": 31, "width_of_hyperbolic_range_eV": 0.0, "absorption_of_a_small_sphere_in_water_um2_per_um3": {"400 to 700 nm": 11, "700 to 1350 nm": 6.3}, "mean_interband_ε2_from_800_to_2500_nm": 12}, "structure": {"cell": {"a": 12.346, "b": 5.216, "c": 9.078, "beta": 92.86}, "sites": [["Hg", "4i", 0.0661, 0, 0.3777], ["Hg", "4i", 0.1126, 0, 0.0674], ["Hg", "4i", 0.2725, 0, 0.8434], ["Hg", "4i", 0.3071, 0, 0.5324], ["I", "4i", 0.4164, 0, 0.2348]], "relaxed_in": "r²SCAN+rVV10", "starting_structure": "a calculated one from the Alexandria database"}, "ground_state": {"method": "r²SCAN+rVV10", "program": "dft", "energy_above_hull_meV_per_atom": 16, "magnetic_order": "none"}, "notes_on_the_results": {"notes": ["The free electrons' plasma energy is 3.37 eV (4.3 at 8° from c, 3.0 along b and 2.5 nearly perpendicular to the bc plane). The plasmon is given for light polarised in the direction in which the crystal conducts best. That polarisation's ε₁ first rises through zero at 1.44 eV, but with an ε₂ of 12 that is too damped to count as a plasmon. The lowest zero that is sharp, or has little loss, is the plasmon at 7.25 eV.", "Up to 8 eV, the mean ε₂ of the transitions between bands has a local peak of 18 at 3.0 eV. For light polarised in the direction in which the crystal conducts best, the ε₂ of the transitions between bands is already over 1 at 0.3 eV, the lowest energy that is looked at, so no onset is given. A clear window, in which it stays under 1 just above the plasmon, is looked for only where the plasmon lies under 5 eV.", "At 633 nm, depending on the polarisation, the reflectance runs from 37 to 44%, a contrast of 7 points.", "Between 0.5 and 5 eV, a small sphere of it in water absorbs with its most prominent peak at 0.89 eV, where its cross-section for each volume is 6.1 μm² per μm³ and ε is 0.59 + 8.1i for the polarisation that absorbs most. By 5 eV that cross-section has risen further, to 115. The sphere's plasmon needs ε₁ near −3.5 and a small ε₂.", "From 0.72 eV to 1.43 eV, ε₁ is negative for one polarisation and positive for another, and that is the widest of several such stretches. But to count as hyperbolic it has to be larger in size than ε₂ in both, and no such range is 0.05 eV wide. Within that stretch it comes nearest at 0.88 eV, where ε is −13 + 23i at 6° from c and 4.9 + 8.4i along b.", "The remaining notes are on the crystal's structure and ground state.", "The crystal's relaxation began in space group C2 with 10 atoms in the primitive cell, and ended within 0.03 Å of the higher symmetry of space group C2/m."]}, "run_times": {"this_property": ["r²SCAN+rVV10 single point with independent-particle optics (10 atoms, 225 k-points, 178 bands, k·p interpolation between the k-points): 1.8 min on 16 vCPUs (Intel Xeon)."]}}